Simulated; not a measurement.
{"formula": "Cs6H2Br3Cl", "space_group": "C2/m", "property": "refractive index and optical absorption", "method": {"name": "r²SCAN+rVV10 by independent particles, moved to HSE06's gap, without excitons, local fields, phonons or spin–orbit coupling", "program": "dft", "known_error": "In our tests on 54 crystals with direct gaps over 1.2 eV, it missed the refractive index measured below the gap by 3% on average, while Abbe numbers were about a quarter too high, and absorption near the edge was often only half the measured."}, "notes": ["The onsets rest on HSE06's gap, which is too narrow in such halides, and leave out excitons, which lower a real edge and so take back part of that error. In our tests on five, that gap lay from 1.5 eV under the measured edge of absorption to 0.3 above it.", "Coordinates of k are in the reciprocal axes of the conventional cell.", "The remaining notes are on the crystal's structure and ground state.", "The gap in r²SCAN+rVV10 is typically 20 to 30% too narrow, by our tests."], "values": {"refractive_index_at_long_wavelengths": 1.63, "electronic_permittivity": 2.67, "refractive_index_at_589_nm": 1.66, "birefringence_at_long_wavelengths": 0.006, "birefringence_at_589_nm": 0.007, "abbe_number": 29, "onset_of_direct_absorption_at_1_per_μm_eV": 4.5, "onset_above_band_gap_eV": 0.14, "onset_of_direct_absorption_at_10_per_μm_eV": 4.74, "direct_absorption_at_589_nm_per_μm": 0, "efficiency_of_an_ideal_solar_cell_0.5_μm_thick_by_direct_absorption_percent": 0.0}, "structure": {"cell": {"a": 8.432, "b": 14.582, "c": 8.473, "beta": 109.44}, "sites": [["Cs", "4i", 0.2253, 0, 0.2192], ["Cs", "8j", 0.2481, 0.3262, 0.2244], ["H", "4g", 0, 0.1682, 0], ["Br", "2c", 0, 0, 0.5], ["Br", "4h", 0, 0.3397, 0.5], ["Cl", "2b", 0, 0.5, 0]], "relaxed_in": "r²SCAN+rVV10", "starting_structure": "a calculated one from the Alexandria database"}, "ground_state": {"method": "r²SCAN+rVV10", "program": "dft", "energy_above_hull_meV_per_atom": 44, "magnetic_order": "none"}, "notes_on_the_results": {"notes": ["Every transition is moved up by 0.70 eV, which makes the least direct gap 4.37 eV, as in HSE06. That is also its band gap, to within 0.02 eV.", "The transition across r²SCAN+rVV10's least direct gap, at the zone-boundary point k = (0, 0, 0.5), is forbidden or nearly so: its Kane energy 2|p|²/m is under 0.01 eV. The first transition at that point whose mean Kane energy is 1 eV or more lies 0.11 eV higher.", "Some polarisation reaches 1 per μm at 4.47 eV, and at 4.64 eV all of them do, a spread of 0.17 eV. The first polarisation lies perpendicular to the ab plane and the last along a, 90° apart.", "Up to 11 eV, the mean ε₂, smoothed by 0.1 eV, has peaks of 1.4 at 4.9 eV, 2.5 at 7.2 eV, 2.3 at 8.0 eV and 2.3 at 9.4 eV."]}, "run_times": {"this_property": ["HSE06 single point with band energies (12 atoms, 18 k-points, bands at 5 k-points): 21 s on 16 vCPUs (Intel Xeon).", "r²SCAN+rVV10 single point with independent-particle optics (12 atoms, 32 k-points, 16-point k-mesh for the optics, 124 bands, k·p interpolation between the k-points): 2.2 min on 4 vCPUs (Intel Xeon).", "r²SCAN+rVV10 single point with independent-particle optics (12 atoms, 32 k-points, 1 k-point for the optics, 38 empty bands): 81 s on 4 vCPUs (Intel Xeon).", "Together these used 20 vCPU-minutes."]}}